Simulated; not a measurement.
{"formula": "UOBr3", "space_group": "P4_2/mnm", "property": "Bader charges", "method": {"name": "r²SCAN+rVV10, with Bader's analysis of the density", "program": "our DFT code", "known_error": "In our tests on over 100 crystals, our DFT code's and VASP's mean charges of an element differed by 0.01 e in the median, and by about 0.3 e at most, in perchlorates, where our DFT code's match a calculation with all the electrons."}, "notes": ["Sites are numbered by element in the order of the structure's list, and are given only where an element's atoms differ by 0.05 e or more.", "A Bader charge is not an oxidation state: in a salt it's usually smaller, and in an alloy it also counts how the atoms share the space.", "Our own script averages the atoms' charges, and gives any maximum of the density on a bond between two like atoms of a non-metal or metalloid to those atoms.", "The values leave out spin–orbit coupling.", "The remaining notes are on the crystal's structure and ground state.", "A partly filled 5f shell has several states in r²SCAN, and a calculation can end in one that is up to 0.1 eV per atom above the lowest, with another gap and another ranking of the magnetic orders.", "The ground state's moments on uranium are the spins alone, without the orbital moments that spin–orbit coupling brings. The real moments on uranium, and their order, may be quite different, or they may vanish.", "r²SCAN puts the filled 5f levels of uranium too high and the empty ones too low, so the real gap may be much wider than r²SCAN's, as it was by 1.5 to 2 eV in our tests of three dioxides.", "With spin–orbit coupling a gap in r²SCAN+rVV10 is usually too narrow, so it needn't be nearer the real one than the gap without.", "r²SCAN+rVV10 can choose the wrong magnetic order, or give one to a crystal that really has none."], "caution": "The crystal's structure or ground state is in some doubt; see the notes after the results.", "values": {"mean_charges_e": {"U": 2.53, "O": -1.08, "Br": -0.49}, "charges_of_unlike_sites_e": {"Br1": -0.52, "Br2": -0.47}, "mean_basin_volumes_Å3": {"U": 17.9, "O": 16.1, "Br": 38.2}}, "structure": {"cell": {"a": 12.056, "c": 4.09}, "sites": [["U", "4f", 0.1275, 0.1275, 0], ["O", "4g", 0.3787, 0.6213, 0], ["Br", "4g", 0.1098, 0.8902, 0], ["Br", "8i", 0.1159, 0.3463, 0]], "relaxed_in": "r²SCAN+rVV10", "starting_structure": "a guess, made by putting other elements into another crystal's structure, and relaxing or resizing it with learned potentials"}, "ground_state": {"method": "r²SCAN+rVV10", "program": "our DFT code", "energy_above_hull_meV_per_atom": 6, "magnetic_order": "antiferromagnetic"}, "notes_on_the_results": {"notes": ["The remaining notes are on the crystal's structure and ground state.", "The crystal's relaxation moved far from the starting structure.", "The crystal lies 6 meV per atom above another structure of this formula, one built by analogy with a form of PaOBr₃, in space group C2/m.", "The ground state's band edges weren't searched for again with spin–orbit coupling, so its gap with that may be too wide."]}, "run_times": {"this_property": ["Our DFT code, r²SCAN+rVV10 single point with Bader charges (40 atoms, 45 k-points, spin-polarised): 2.4 min on 16 vCPUs (Intel Xeon)."]}}